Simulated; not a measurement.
{"formula": "BaMgAu2In", "space_group": "I-4m2", "property": "Mössbauer parameters", "of": {"nucleus": "197Au"}, "method": {"name": "r²SCAN", "program": "dft", "known_error": "Those of linear gold(I) were 11 to 38% too small, and those of square-planar gold(III) up to 1.9 mm/s off, most of all where the measured one is near zero."}, "notes": ["Spin–orbit coupling is left out, which can move the gradients at and beside Au and In. In our tests it moved some heavy elements' by next to nothing, and Bi's in Bi₂Se₃ by over half.", "The line was fitted to shifts from −1.47 to +2.45 mm/s, so one outside that range may be further off."], "values": {"sites": {"Au": {"isomer_shift_mm_per_s": null, "quadrupole_splitting_mm_per_s": 2.09, "Vzz_1e21_V_per_m2": 18.7, "asymmetry": 0.56, "Vzz_axis": "at right angles to c"}}}, "structure": {"cell": {"a": 4.536, "c": 12.483}, "sites": [["Ba", "2a", 0, 0, 0], ["Mg", "2c", 0, 0.5, 0.25], ["Au", "4e", 0, 0, 0.384], ["In", "2d", 0, 0.5, 0.75]], "relaxed_in": "r²SCAN", "starting_structure": "a calculated one from the Alexandria database"}, "ground_state": {"method": "r²SCAN", "program": "dft", "energy_above_hull_meV_per_atom": 22, "magnetic_order": "none"}, "notes_on_the_results": {"notes": ["The parameters are for atoms at rest. Velocities are for the γ ray of 77.3 keV. The splitting has the sign of eQVzz, for the ground level's tabulated quadrupole moment Q of +547 mb (Stone, IAEA, INDC(NDS)-0833, 2021).", "At Au the isomer shift comes out as +5.14 mm/s.", "By Löwdin's projections in the DFT code, Au's d orbitals hold 9.71 electrons, and dxy + dx²−y² − (dxz + dyz)/2 − dz² is −0.02, with z along the axis of Vzz. These counts move charge from anions to cations, so they compare only between sites with like neighbours, and to about 0.03 electron. A positive imbalance makes Vzz more positive, but uneven p orbitals, which aren't counted, often outweigh it.", "The isomer shift is against a source in Pt, from the density at the nucleus by a straight line that is fitted to the measured shifts of 12 sites. It misses those by nearly a fifth of their range, so the shift isn't given as a value."]}, "run_times": {"this_property": ["r²SCAN single point with electric field gradients (5 atoms, 3,087 k-points): 96 s on 4 vCPUs (Intel Xeon).", "r²SCAN single point with electric field gradients on a coarser k-mesh as a check (5 atoms, 1,600 k-points): 31 s on 4 vCPUs (Intel Xeon).", "r²SCAN single point (5 atoms, 800 k-points): 21 s on 4 vCPUs (AMD EPYC).", "Together these used 9.9 vCPU-minutes."]}}